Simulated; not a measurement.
{"formula": "YOCl", "space_group": "P4/nmm", "property": "relaxed structure and formation energy", "method": {"name": "r²SCAN", "program": "dft", "known_error": "On oxides and halides in our tests, it missed measured formation enthalpies by 0.07 eV per atom and volumes by 1% on average. Its competing phases and elements may have used any of our builds. Put on one zero, their energies agreed within 0.13 meV per atom in nine of ten, but about one magnetic run in fifty ended in another state."}, "notes": ["A learned potential took the relaxation's first steps, and DFT finished it. No distortion of lower symmetry was looked for, except any that an order of spins or orbitals brings, so the crystal may be unstable against one.", "The hull is built from a list of measured and predicted phases of these elements, in the same method. Most of those were relaxed by a learned potential and then loosely by DFT, which in a few left the potential's cell as it was.", "In our tests the cohesive energies of 22 transition metals missed by 0.4 eV per atom on average, and a compound carries its elements' errors in proportion.", "The formation energy is relative to hcp Y (ferromagnetic in r²SCAN, unlike the real metal; the moments lower that metal by about 40 meV per Y atom), O₂ molecules and Cl₂ molecules.", "A real form can lie above another if it is made at high pressure or temperature. DFT can also misrank two forms, as r²SCAN puts rutile above anatase, and hcp Co above bcc.", "The gap in r²SCAN is typically 20 to 30% too narrow, by our tests."], "structure": {"origin_choice": 2, "cell": {"a": 3.888, "c": 6.717}, "sites": [["Y", "2c", 0.25, 0.25, 0.166], ["O", "2a", 0.75, 0.25, 0], ["Cl", "2c", 0.25, 0.25, 0.6305]], "relaxed_in": "r²SCAN", "before_relaxation": {"source": "a measured one from the Crystallography Open Database", "space_group": "P4/nmm", "origin_choice": 2, "cell": {"a": 3.903, "c": 6.597}, "sites": [["Y", "2c", 0.25, 0.25, 0.18], ["O", "2a", 0.75, 0.25, 0], ["Cl", "2c", 0.25, 0.25, 0.64]]}}, "values": {"formation_energy_eV_per_atom": -3.425, "energy_above_hull_meV_per_atom": 17, "cohesive_energy_eV_per_atom": 6.18, "band_gap_eV": 5.61, "gap_is_direct": true, "least_direct_gap_eV": 5.61, "density_g_per_cm3": 4.59, "volume_Å3_per_atom": 16.92, "magnetic_order": "none", "dimensions_of_bonding": 3, "is_polar": false, "nearest_neighbours_Å": {"Y–O": 2.24, "Y–Cl": 3.07}, "neighbours": {"Y": "4 O at 2.24 Å and 5 Cl (4 at 3.07 and 1 at 3.12 Å) [1 more Cl at 3.60 Å]", "O": "4 Y at 2.24 Å", "Cl": "5 Y (4 at 3.07 and 1 at 3.12 Å)"}, "shortest_distances_of_other_pairs_Å": {"Y–Y": 3.54}, "lowest_mixture_of_other_formulas": [{"formula": "Y3O4Cl", "space_group": "Cmcm", "share_of_atoms": 0.667, "formation_energy_eV_per_atom": -3.698, "structure_is_by_analogy": true}, {"formula": "YCl3", "space_group": "C2/m", "share_of_atoms": 0.333, "formation_energy_eV_per_atom": -2.627, "structure_is_from": "the Materials Project"}], "energy_above_that_mixture_meV_per_atom": -84}, "measured": ["Measured at an unlisted temperature: a = 3.903 Å and c = 6.597 Å (Wyckoff, Crystal Structures, volume 1, 1963; COD 9009190). The relaxed volume is 1.0% larger. In the measured cell, the relaxed fractional coordinates put every atom within 0.10 Å of its measured place.", "The measured enthalpy of formation is −3.472 eV per atom, at 298 K, by solution calorimetry, taken here to be of the form with space group P4/nmm (Oppermann et al., Zeitschrift für Naturforschung B, 1997).", "A measured enthalpy of formation is usually for about 298 K, and from the elements in their standard states. It includes zero-point motion and the heat that the compound and its elements take up from 0 K, which a calculated formation energy leaves out.", "Measured: formation enthalpy -1020 kJ/mol (powder, 298 K, oxide melt drop solution calorimetry).", "Measured: formation enthalpy -1005 kJ/mol (powder, 298 K, solution calorimetry in 4 N HCl).", "Measured: volume 16.75 Å³/atom (diffraction)."], "notes_on_the_results": {"notes": ["Through its 4 O and 5 Cl, Y shares faces with 4 Y, edges with 8 Y, and corners with 4 Y.", "The crystal lies 17 meV per atom above another structure of this formula, one from the Materials Project in space group R-3m. That structure has a formation energy of −3.442 eV per atom and 20.0 Å³ per atom, and is listed with 6 atoms in its primitive cell. On its own mesh of k-points, that structure's gap is 4.8 eV in r²SCAN. The Materials Project or the COD lists a sample in that space group.", "The relaxed crystal is itself among the listed phases, one from the Materials Project, and the Materials Project or the COD lists a sample in its space group.", "No moments survive from a start with parallel spins.", "The band gap is direct, at Γ."]}, "run_times": {"relaxation_and_ground_state": ["r²SCAN single point, 2 runs (6 atoms): 7 s (384 k-points) and 10 s (100 k-points, spin-polarised) on 4 vCPUs (AMD EPYC).", "r²SCAN relaxation (6 atoms, 100 k-points, 6 steps): 8 s on 4 vCPUs (AMD EPYC).", "r²SCAN single point with band energies, 2 runs (6 atoms, 100 k-points): 7 s (bands at 3 k-points) and 9 s (bands at 78 k-points) on 4 vCPUs (AMD EPYC).", "Together these used 2.7 vCPU-minutes."]}}